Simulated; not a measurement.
{"material": "Co(0001) on CaZrO₃(001) (orthorhombic perovskite structure)", "family": "metal films on oxides and halides", "design": {"metal": "Co(0001)", "substrate": "CaZrO3(001)"}, "interface": "Co(0001) on CaZrO₃(001) (orthorhombic perovskite structure)", "metal_structure": "hcp", "model": "A clean film on a clean face, at 0 K. It is strained to a common cell with at least six of its atoms to a layer, and never to a smaller one or a multiple of that, even where the two lattices match, so it usually meets the face at many different sites. The work of adhesion is the work to part them, or twice the metal's surface energy if that is less. The contact angle follows from it by the Young–Dupré equation.", "method": "r²SCAN+rVV10 with PAW at 450 eV, in the DFT code. The learned potential PET-MAD searched for the face's reconstruction and the film's placing, and DFT relaxed the lowest that it found, with the ceramic's lower half held and the film's outer layers rigid. There is no dipole correction. Each material's crystal and surface energy, and an insulator's band edges, were calculated once beforehand, and aren't among this design's timed runs.", "check_against_measurements": {"summary": "The work of adhesion was compared with published wetting, mostly read at second hand (Harding 1970, Ogino 1973, Li 1992, Gladkikh 2015, and others). Nearly all is of liquid drops, whose works were divided by 0.78, the median ratio of the liquids' measured tensions to the calculated surface energies. On 46 pairs, changes were 0.73 J/m² off, against 0.84 for predicting none, but changes of substrate alone were no better than predicting none, and Fe, Co and Ni on silica came out about 1 J/m² too low. So the least change is supported only for a change of metal. A single contact angle, fitted to all pairs, does better, at 0.60. Pairs that reacted in the laboratory were left out, though some are allowed here, such as Ti on MgO. The angle was not scored, and the height and the barrier are unchecked. Three pairs that were found later, on Y₂O₃ and BaTiO₃, were missed by 0.4 to 0.6 J/m², and leave those figures nearly as they are. Only 16 of the listed crystals were compared, so the rest are unchecked, as are films of Sb, Bi and compounds.", "properties": {"work of adhesion": {"bar": "missed, with an error in a change of 0.73 J/m² where at most 0.45 was allowed, and 73% of signs right where 80% were needed", "least_change_taken_as_resolved": "0.8 J/m²"}}, "failed": {"a work of adhesion's change between two substrates": "an error in a change of 0.68 J/m², against a bar of 0.45 and 0.60 for predicting no change"}}, "known_limit": "The work to part is the strained film's, while the metal's surface energy is the unstrained one. The contact angle, the cap on the work of adhesion and any interface energy therefore mix the two, and may be biased where the strain changes the film's area by over 5%, as it does in this cell. The size of that bias wasn't calculated.", "warnings": ["The pair was screened for reactions by a potential with no spin, which can miss this metal's."], "work_of_adhesion_J_per_m2": 1.41, "work_to_part_J_per_m2": 1.41, "work_to_part_before_sides_relax_J_per_m2": 2.43, "work_to_part_by_PET_MAD_J_per_m2": 1.54, "given_back_as_sides_relax_J_per_m2": {"film": 0.22, "ceramic": 0.8}, "contact_angle_degrees": 117, "metal_surface_energy_J_per_m2": 2.55, "ceramic_surface_energy_mean_of_both_faces_J_per_m2": 1.5, "first_layer_above_highest_ceramic_atom_angstrom": 1.5, "first_layer_to_nearest_ceramic_atom": {"Co–O": {"least_angstrom": 1.9, "mean_angstrom": 2.55, "film_atoms": 28, "film_atoms_near_the_least": 15, "near_means_within_angstrom": 0.35}, "Co–Ca": {"least_angstrom": 2.93, "mean_angstrom": 3.42, "film_atoms": 28, "film_atoms_near_the_least": 11, "near_means_within_angstrom": 0.35}, "Co–Zr": {"least_angstrom": 2.82, "mean_angstrom": 3.39, "film_atoms": 28, "film_atoms_near_the_least": 11, "near_means_within_angstrom": 0.35}}, "in_the_top_angstrom_of_a_cell_of_the_bare_face": "4 O, 2 Ca and 2 Zr", "area_angstrom2": 138.0, "film_principal_strains": [0.0008, -0.064], "angle_as_laid_between_film_shortest_in_plane_bond_and_face_shortest_repeat_degrees": 0.0, "k_mesh": [3, 2, 1], "electron_barrier_with_HSE06_edges_eV": 1.75, "ceramic_HSE06_gap_on_its_mesh_eV": 5.66, "barrier_range_over_the_middle_atoms_eV": 0.77, "barrier_definition": "The bulk's HSE06 conduction edge, lined up on the electrostatic potential at the slab's middle atoms, less the slab's r²SCAN+rVV10 Fermi level. The range is the span of those atoms' line-ups. That span is between single sites of a thin, relaxed slab, and isn't the mean's error. In 173 test designs the innermost atoms alone moved the mean by at most about 0.25 eV.", "bulk_HSE06_and_r2SCAN_edges_seconds_on_16_CPUs": 69, "crystals": ["CaZrO₃ is indexed in Pnma, with a = 5.755 Å, b = 7.991 Å, c = 5.565 Å, as DFT relaxed it. It started from the Crystallography Open Database's entry 1532747, which PET-MAD relaxed first."], "structure_relaxed_by_PET_MAD": {"cell_angstrom": [[0.0, 7.991, 0.0], [-17.266, 0.0, 0.0], [0.0, 0.0, 28.726]], "elements": ["O", "O", "O", "O", "O", "O", "O", "O", "O", "Ca", "Ca", "Ca", "Zr", "Zr", "Zr", "Zr", "Zr", "Zr", "Ca", "Ca", "Ca", "O", "O", "O", "O", "O", "O", "O", "O", "O", "O", "O", "O", "O", "O", "O", "O", "O", "O", "Ca", "Ca", "Ca", "Zr", "Zr", "Zr", "Zr", "Zr", "Zr", "Ca", "Ca", "Ca", "O", "O", "O", "O", "O", "O", "O", "O", "O", "O", "O", "O", "O", "O", "O", "O", "O", "O", "Ca", "Ca", "Ca", "Zr", "Zr", "Zr", "Zr", "Zr", "Zr", "Ca", "Ca", "Ca", "O", "O", "O", "O", "O", "O", "O", "O", "O", "O", "O", "O", "O", "O", "O", "O", "O", "O", "Ca", "Ca", "Ca", "Zr", "Zr", "Zr", "Zr", "Zr", "Zr", "Ca", "Ca", "Ca", "O", "O", "O", "O", "O", "O", "O", "O", "O", "Co", "Co", "Co", "Co", "Co", "Co", "Co", "Co", "Co", "Co", "Co", "Co", "Co", "Co", "Co", "Co", "Co", "Co", "Co", "Co", "Co", "Co", "Co", "Co", "Co", "Co", "Co", "Co", "Co", "Co", "Co", "Co", "Co", "Co", "Co", "Co", "Co", "Co", "Co", "Co", "Co", "Co", "Co", "Co", "Co", "Co", "Co", "Co", "Co", "Co", "Co", "Co", "Co", "Co", "Co", "Co", "Co", "Co", "Co", "Co", "Co", "Co", "Co", "Co", "Co", "Co", "Co", "Co", "Co", "Co", "Co", "Co", "Co", "Co", "Co", "Co", "Co", "Co", "Co", "Co", "Co", "Co", "Co", "Co", "Co", "Co", "Co", "Co", "Co", "Co", "Co", "Co", "Co", "Co", "Co", "Co", "Co", "Co", "Co", "Co", "Co", "Co", "Co", "Co", "Co", "Co", "Co", "Co", "Co", "Co", "Co", "Co"], "positions_angstrom": [[-6.602, 3.932, 5.5], [-0.846, 3.932, 5.5], [-12.357, 3.932, 5.5], [-6.602, 0.064, 5.5], [-0.846, 0.064, 5.5], [-12.357, 0.064, 5.5], [-8.854, 5.993, 5.687], [-3.098, 5.993, 5.687], [-14.609, 5.993, 5.687], [-11.269, 1.998, 6.229], [-5.513, 1.998, 6.229], [-17.024, 1.998, 6.229], [-8.348, 7.918, 6.335], [-2.593, 7.918, 6.335], [-14.103, 7.918, 6.335], [-8.348, 4.067, 6.335], [-2.593, 4.067, 6.335], [-14.104, 4.067, 6.335], [-5.456, 5.993, 6.01], [-16.966, 5.993, 6.01], [-11.211, 5.993, 6.01], [-8.883, 1.997, 6.313], [-3.128, 1.997, 6.313], [-14.638, 1.997, 6.313], [-10.289, 4.354, 7.431], [-4.534, 4.354, 7.431], [-16.044, 4.354, 7.431], [-10.289, 7.632, 7.431], [-4.534, 7.632, 7.431], [-16.044, 7.632, 7.431], [-7.583, 4.357, 8.133], [-1.828, 4.357, 8.133], [-13.339, 4.357, 8.133], [-7.583, 7.628, 8.133], [-1.828, 7.628, 8.133], [-13.338, 7.628, 8.133], [-6.031, 1.998, 8.465], [-0.276, 1.998, 8.465], [-11.786, 1.998, 8.465], [-8.938, 5.993, 9.084], [-3.182, 5.993, 9.084], [-14.693, 5.993, 9.084], [-11.448, 0.003, 9.065], [-5.693, 0.003, 9.065], [-17.203, 0.003, 9.065], [-11.448, 3.992, 9.065], [-5.693, 3.992, 9.065], [-17.204, 3.992, 9.065], [-8.31, 1.997, 9.221], [-2.555, 1.997, 9.221], [-14.065, 1.997, 9.221], [-11.287, 5.993, 9.666], [-5.532, 5.993, 9.666], [-17.042, 5.993, 9.666], [-9.781, 3.535, 10.206], [-4.026, 3.535, 10.206], [-15.537, 3.535, 10.206], [-9.781, 0.461, 10.206], [-4.026, 0.461, 10.206], [-15.537, 0.461, 10.206], [-6.884, 3.547, 10.834], [-1.141, 3.548, 10.837], [-12.646, 3.55, 10.826], [-6.892, 0.465, 10.782], [-1.155, 0.481, 10.791], [-12.675, 0.479, 10.76], [-8.361, 5.973, 11.341], [-2.645, 5.988, 11.345], [-14.166, 5.965, 11.331], [-11.231, 1.965, 11.816], [-5.452, 1.981, 11.799], [-16.973, 1.966, 11.867], [-8.618, -0.006, 11.871], [-2.816, 0.006, 11.906], [-14.364, -0.013, 11.892], [-8.61, 3.982, 11.899], [-2.846, 3.992, 11.91], [-14.371, 3.975, 11.898], [-5.979, 6.017, 11.96], [-0.23, 5.982, 11.974], [-11.767, 5.981, 11.987], [-8.871, 1.991, 12.409], [-3.123, 2.001, 12.457], [-14.625, 1.985, 12.431], [-10.341, 4.359, 13.081], [-4.6, 4.429, 13.084], [-16.125, 4.376, 13.05], [-10.352, 7.559, 12.927], [-4.579, 7.583, 13.016], [-16.159, 7.599, 12.924], [-7.529, 4.326, 13.7], [-1.738, 4.391, 13.676], [-13.215, 4.334, 13.668], [-7.411, 7.64, 13.556], [-1.67, 7.56, 13.613], [-13.105, 7.488, 13.488], [-5.946, 2.031, 14.084], [-0.293, 1.997, 14.14], [-11.77, 1.972, 14.057], [-8.794, 6.124, 14.652], [-3.148, 6.045, 14.607], [-14.538, 6.048, 14.621], [-11.442, 8.018, 14.733], [-5.719, 8.059, 14.711], [-17.159, 8.03, 14.79], [-11.496, 3.944, 14.758], [-5.792, 3.986, 14.765], [-17.256, 3.978, 14.782], [-8.35, 1.964, 14.593], [-2.634, 2.017, 14.657], [-14.064, 1.999, 14.616], [-11.132, 5.964, 15.137], [-5.607, 6.026, 15.103], [0.504, 5.983, 15.23], [-9.934, 3.017, 15.943], [-3.904, 3.682, 15.871], [-15.485, 3.345, 15.722], [-9.544, 0.24, 15.38], [-3.844, 0.255, 15.668], [-15.192, 0.235, 15.291], [-12.504, 12.249, 17.358], [-12.474, 8.27, 17.296], [-13.648, 6.266, 17.37], [-14.898, 12.253, 17.262], [-13.61, 10.252, 17.418], [-14.937, 8.257, 17.136], [-16.282, 6.231, 17.136], [-17.478, 12.253, 17.458], [-16.189, 10.31, 17.209], [-17.444, 8.282, 17.394], [-18.644, 6.257, 17.355], [-19.826, 12.26, 17.121], [-18.582, 10.252, 17.337], [-19.846, 8.246, 17.103], [-21.054, 6.254, 17.471], [-22.299, 12.244, 17.349], [-21.066, 10.312, 17.362], [-22.238, 8.28, 17.251], [-23.494, 6.248, 16.923], [-24.718, 12.265, 17.305], [-23.586, 10.233, 17.304], [-24.746, 8.236, 17.275], [-25.93, 6.237, 17.444], [-27.195, 12.282, 17.327], [-25.972, 10.29, 17.353], [-27.169, 8.236, 17.224], [-11.258, 6.219, 17.054], [-11.236, 10.259, 17.197], [-12.433, 5.663, 19.246], [-12.41, 9.635, 19.235], [-13.699, 7.658, 19.232], [-14.939, 5.65, 19.188], [-13.704, 11.651, 19.283], [-14.951, 9.625, 19.215], [-16.125, 7.628, 19.2], [-17.376, 5.674, 19.281], [-16.138, 11.637, 19.279], [-17.365, 9.651, 19.255], [-18.654, 7.65, 19.24], [-19.828, 5.626, 19.262], [-18.661, 11.62, 19.267], [-19.854, 9.615, 19.224], [-21.078, 7.638, 19.3], [-22.352, 5.636, 19.253], [-21.069, 11.637, 19.312], [-22.318, 9.628, 19.236], [-23.533, 7.631, 19.153], [-24.739, 5.65, 19.255], [-23.548, 11.621, 19.243], [-24.78, 9.628, 19.229], [-26.014, 7.646, 19.26], [-27.272, 5.652, 19.223], [-26.003, 11.654, 19.29], [-27.255, 9.626, 19.241], [-11.207, 7.628, 19.177], [-11.215, 11.635, 19.262], [-12.449, 12.264, 21.223], [-12.449, 8.269, 21.223], [-13.682, 6.271, 21.223], [-14.916, 12.264, 21.223], [-13.682, 10.266, 21.223], [-14.916, 8.269, 21.223], [-16.149, 6.271, 21.223], [-17.382, 12.264, 21.223], [-16.149, 10.266, 21.223], [-17.382, 8.269, 21.223], [-18.615, 6.271, 21.223], [-19.849, 12.264, 21.223], [-18.615, 10.266, 21.223], [-19.849, 8.269, 21.223], [-21.082, 6.271, 21.223], [-22.315, 12.264, 21.223], [-21.082, 10.266, 21.223], [-22.315, 8.269, 21.223], [-23.548, 6.271, 21.223], [-24.782, 12.264, 21.223], [-23.548, 10.266, 21.223], [-24.782, 8.269, 21.223], [-26.015, 6.271, 21.223], [-27.248, 12.264, 21.223], [-26.015, 10.266, 21.223], [-27.248, 8.269, 21.223], [-11.216, 6.271, 21.223], [-11.216, 10.266, 21.223], [-12.449, 5.605, 23.226], [-12.449, 9.601, 23.226], [-13.682, 7.603, 23.226], [-14.916, 5.605, 23.226], [-13.682, 11.598, 23.226], [-14.916, 9.601, 23.226], [-16.149, 7.603, 23.226], [-17.382, 5.605, 23.226], [-16.149, 11.598, 23.226], [-17.382, 9.601, 23.226], [-18.615, 7.603, 23.226], [-19.849, 5.605, 23.226], [-18.615, 11.598, 23.226], [-19.849, 9.601, 23.226], [-21.082, 7.603, 23.226], [-22.315, 5.605, 23.226], [-21.082, 11.598, 23.226], [-22.315, 9.601, 23.226], [-23.548, 7.603, 23.226], [-24.782, 5.605, 23.226], [-23.548, 11.598, 23.226], [-24.782, 9.601, 23.226], [-26.015, 7.603, 23.226], [-27.248, 5.605, 23.226], [-26.015, 11.598, 23.226], [-27.248, 9.601, 23.226], [-11.216, 7.603, 23.226], [-11.216, 11.598, 23.226]]}, "structure_relaxed_by_DFT": {"cell_angstrom": [[0.0, 7.991, 0.0], [-17.266, 0.0, 0.0], [0.0, 0.0, 28.726]], "elements": ["O", "O", "O", "O", "O", "O", "O", "O", "O", "Ca", "Ca", "Ca", "Zr", "Zr", "Zr", "Zr", "Zr", "Zr", "Ca", "Ca", "Ca", "O", "O", "O", "O", "O", "O", "O", "O", "O", "O", "O", "O", "O", "O", "O", "O", "O", "O", "Ca", "Ca", "Ca", "Zr", "Zr", "Zr", "Zr", "Zr", "Zr", "Ca", "Ca", "Ca", "O", "O", "O", "O", "O", "O", "O", "O", "O", "O", "O", "O", "O", "O", "O", "O", "O", "O", "Ca", "Ca", "Ca", "Zr", "Zr", "Zr", "Zr", "Zr", "Zr", "Ca", "Ca", "Ca", "O", "O", "O", "O", "O", "O", "O", "O", "O", "O", "O", "O", "O", "O", "O", "O", "O", "O", "Ca", "Ca", "Ca", "Zr", "Zr", "Zr", "Zr", "Zr", "Zr", "Ca", "Ca", "Ca", "O", "O", "O", "O", "O", "O", "O", "O", "O", "Co", "Co", "Co", "Co", "Co", "Co", "Co", "Co", "Co", "Co", "Co", "Co", "Co", "Co", "Co", "Co", "Co", "Co", "Co", "Co", "Co", "Co", "Co", "Co", "Co", "Co", "Co", "Co", "Co", "Co", "Co", "Co", "Co", "Co", "Co", "Co", "Co", "Co", "Co", "Co", "Co", "Co", "Co", "Co", "Co", "Co", "Co", "Co", "Co", "Co", "Co", "Co", "Co", "Co", "Co", "Co", "Co", "Co", "Co", "Co", "Co", "Co", "Co", "Co", "Co", "Co", "Co", "Co", "Co", "Co", "Co", "Co", "Co", "Co", "Co", "Co", "Co", "Co", "Co", "Co", "Co", "Co", "Co", "Co", "Co", "Co", "Co", "Co", "Co", "Co", "Co", "Co", "Co", "Co", "Co", "Co", "Co", "Co", "Co", "Co", "Co", "Co", "Co", "Co", "Co", "Co", "Co", "Co", "Co", "Co", "Co", "Co"], "positions_angstrom": [[-6.602, 3.932, 5.5], [-0.846, 3.932, 5.5], [-12.357, 3.932, 5.5], [-6.602, 0.064, 5.5], [-0.846, 0.064, 5.5], [-12.357, 0.064, 5.5], [-8.854, 5.993, 5.687], [-3.098, 5.993, 5.687], [-14.609, 5.993, 5.687], [-11.269, 1.998, 6.229], [-5.513, 1.998, 6.229], [-17.024, 1.998, 6.229], [-8.348, 7.918, 6.335], [-2.593, 7.918, 6.335], [-14.103, 7.918, 6.335], [-8.348, 4.067, 6.335], [-2.593, 4.067, 6.335], [-14.104, 4.067, 6.335], [-5.456, 5.993, 6.01], [-16.966, 5.993, 6.01], [-11.211, 5.993, 6.01], [-8.883, 1.997, 6.313], [-3.128, 1.997, 6.313], [-14.638, 1.997, 6.313], [-10.289, 4.354, 7.431], [-4.534, 4.354, 7.431], [-16.044, 4.354, 7.431], [-10.289, 7.632, 7.431], [-4.534, 7.632, 7.431], [-16.044, 7.632, 7.431], [-7.583, 4.357, 8.133], [-1.828, 4.357, 8.133], [-13.339, 4.357, 8.133], [-7.583, 7.628, 8.133], [-1.828, 7.628, 8.133], [-13.338, 7.628, 8.133], [-6.031, 1.998, 8.465], [-0.276, 1.998, 8.465], [-11.786, 1.998, 8.465], [-8.938, 5.993, 9.084], [-3.182, 5.993, 9.084], [-14.693, 5.993, 9.084], [-11.448, 0.003, 9.065], [-5.693, 0.003, 9.065], [-17.203, 0.003, 9.065], [-11.448, 3.992, 9.065], [-5.693, 3.992, 9.065], [-17.204, 3.992, 9.065], [-8.31, 1.997, 9.221], [-2.555, 1.997, 9.221], [-14.065, 1.997, 9.221], [-11.287, 5.993, 9.666], [-5.532, 5.993, 9.666], [-17.042, 5.993, 9.666], [-9.781, 3.535, 10.206], [-4.026, 3.535, 10.206], [-15.537, 3.535, 10.206], [-9.781, 0.461, 10.206], [-4.026, 0.461, 10.206], [-15.537, 0.461, 10.206], [-6.891, 3.529, 10.813], [-1.148, 3.536, 10.812], [-12.65, 3.539, 10.811], [-6.884, 0.453, 10.785], [-1.156, 0.471, 10.786], [-12.675, 0.469, 10.758], [-8.368, 5.968, 11.332], [-2.657, 5.984, 11.333], [-14.173, 5.957, 11.328], [-11.214, 1.97, 11.783], [-5.447, 1.988, 11.789], [-16.958, 1.962, 11.838], [-8.614, -0.008, 11.865], [-2.819, 0.006, 11.904], [-14.368, -0.015, 11.896], [-8.604, 3.972, 11.893], [-2.85, 3.986, 11.887], [-14.364, 3.964, 11.892], [-5.998, 6.034, 11.945], [-0.259, 5.989, 11.947], [-11.789, 5.983, 11.978], [-8.872, 1.98, 12.412], [-3.136, 1.995, 12.44], [-14.631, 1.975, 12.437], [-10.388, 4.322, 13.004], [-4.652, 4.406, 12.999], [-16.19, 4.328, 12.953], [-10.371, 7.554, 12.89], [-4.595, 7.584, 13.008], [-16.204, 7.6, 12.868], [-7.592, 4.345, 13.706], [-1.804, 4.357, 13.674], [-13.301, 4.305, 13.694], [-7.45, 7.593, 13.564], [-1.718, 7.515, 13.61], [-13.146, 7.456, 13.494], [-6.04, 2.017, 14.056], [-0.338, 1.968, 14.096], [-11.829, 1.95, 13.996], [-8.877, 6.1, 14.614], [-3.157, 5.986, 14.606], [-14.537, 6.047, 14.664], [-11.443, 8.021, 14.65], [-5.736, 8.048, 14.658], [-17.177, 7.998, 14.704], [-11.491, 3.92, 14.68], [-5.785, 3.985, 14.675], [-17.228, 3.969, 14.666], [-8.409, 1.954, 14.615], [-2.642, 2.07, 14.63], [-14.111, 2.03, 14.641], [-11.195, 5.937, 15.01], [-5.528, 6.018, 15.081], [0.433, 5.952, 15.124], [-10.033, 2.997, 15.858], [-4.016, 3.632, 15.754], [-15.608, 3.313, 15.686], [-9.588, 0.198, 15.402], [-4.009, 0.536, 15.728], [-15.253, 0.237, 15.252], [-12.692, 12.139, 17.449], [-12.605, 8.117, 17.331], [-13.883, 6.17, 17.535], [-15.067, 12.143, 17.371], [-13.789, 10.088, 17.594], [-15.112, 8.136, 17.145], [-16.439, 6.114, 17.197], [-17.653, 12.126, 17.594], [-16.318, 10.164, 17.288], [-17.62, 8.16, 17.486], [-18.859, 6.15, 17.458], [-20.002, 12.129, 17.245], [-18.745, 10.133, 17.402], [-19.989, 8.127, 17.198], [-21.257, 6.125, 17.591], [-22.477, 12.084, 17.484], [-21.311, 10.103, 17.229], [-22.473, 8.139, 17.464], [-23.668, 6.12, 16.921], [-24.863, 12.164, 17.434], [-23.832, 10.116, 17.351], [-24.91, 8.108, 17.307], [-26.103, 6.107, 17.56], [-27.403, 12.184, 17.428], [-26.234, 10.185, 17.476], [-27.352, 8.08, 17.308], [-11.47, 6.106, 16.963], [-11.418, 10.156, 17.226], [-12.609, 5.631, 19.41], [-12.602, 9.596, 19.482], [-13.884, 7.647, 19.412], [-15.136, 5.611, 19.396], [-13.872, 11.623, 19.469], [-15.134, 9.599, 19.401], [-16.302, 7.605, 19.323], [-17.54, 5.638, 19.412], [-16.315, 11.596, 19.414], [-17.569, 9.613, 19.442], [-18.825, 7.618, 19.45], [-20.018, 5.59, 19.443], [-18.829, 11.587, 19.477], [-20.064, 9.603, 19.292], [-21.252, 7.606, 19.436], [-22.561, 5.612, 19.403], [-21.257, 11.607, 19.413], [-22.489, 9.623, 19.363], [-23.746, 7.615, 19.361], [-24.937, 5.621, 19.433], [-23.739, 11.584, 19.444], [-24.985, 9.61, 19.402], [-26.215, 7.635, 19.421], [-27.482, 5.63, 19.4], [-26.213, 11.627, 19.421], [-27.457, 9.599, 19.376], [-11.389, 7.604, 19.306], [-11.403, 11.599, 19.364], [-12.638, 12.128, 21.484], [-12.638, 8.133, 21.484], [-13.871, 6.135, 21.484], [-15.104, 12.128, 21.484], [-13.871, 10.13, 21.484], [-15.104, 8.133, 21.484], [-16.338, 6.135, 21.484], [-17.571, 12.128, 21.484], [-16.338, 10.13, 21.484], [-17.571, 8.133, 21.484], [-18.804, 6.135, 21.484], [-20.038, 12.128, 21.484], [-18.804, 10.13, 21.484], [-20.038, 8.133, 21.484], [-21.271, 6.135, 21.484], [-22.504, 12.128, 21.484], [-21.271, 10.13, 21.484], [-22.504, 8.133, 21.484], [-23.737, 6.135, 21.484], [-24.971, 12.128, 21.484], [-23.737, 10.13, 21.484], [-24.971, 8.133, 21.484], [-26.204, 6.135, 21.484], [-27.437, 12.128, 21.484], [-26.204, 10.13, 21.484], [-27.437, 8.133, 21.484], [-11.405, 6.135, 21.484], [-11.405, 10.13, 21.484], [-12.638, 5.469, 23.488], [-12.638, 9.465, 23.488], [-13.871, 7.467, 23.488], [-15.104, 5.469, 23.488], [-13.871, 11.462, 23.488], [-15.104, 9.465, 23.488], [-16.338, 7.467, 23.488], [-17.571, 5.469, 23.488], [-16.338, 11.462, 23.488], [-17.571, 9.465, 23.488], [-18.804, 7.467, 23.488], [-20.038, 5.469, 23.488], [-18.804, 11.462, 23.488], [-20.038, 9.465, 23.488], [-21.271, 7.467, 23.488], [-22.504, 5.469, 23.488], [-21.271, 11.462, 23.488], [-22.504, 9.465, 23.488], [-23.737, 7.467, 23.488], [-24.971, 5.469, 23.488], [-23.737, 11.462, 23.488], [-24.971, 9.465, 23.488], [-26.204, 7.467, 23.488], [-27.437, 5.469, 23.488], [-26.204, 11.462, 23.488], [-27.437, 9.465, 23.488], [-11.405, 7.467, 23.488], [-11.405, 11.462, 23.488]]}, "notes_on_the_results": {"warnings": ["The ceramic's top, from which the height is taken, is at its highest O, and 0.36 Å above the bare face's. Of the atoms in its outer 1 Å, 4 of 12 O have risen by 0.19 to 0.36 Å, 7 of 12 O have sunk by 0.18 to 0.69 Å and 6 of 6 Ca have sunk by 0.13 to 0.37 Å. The rest have kept their heights within 0.1 Å."]}, "run_times": ["search of a film's placings with PET-MAD (232 atoms): 424 s on 16 vCPUs (AMD EPYC).", "r²SCAN+rVV10 relaxation of a slab, 3 runs (112 to 232 atoms): 201 to 4,241 s each on 60 vCPUs (AMD EPYC).", "r²SCAN+rVV10 relaxation of a slab, 2 runs (120 atoms): 184 to 2,833 s each on 16 vCPUs (Intel Xeon).", "r²SCAN+rVV10 levels of a slab (232 atoms): 845 s on 60 vCPUs (Intel Xeon)."]}